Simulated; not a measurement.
{"formula": "Tl2NiPd3Se6", "space_group": "P-3m1", "property": "magnetic ground state among collinear orders", "method": {"name": "r²SCAN", "program": "dft", "known_error": "On insulators without a U in our tests, it told rightly whether a magnet has a net moment or is an antiferromagnet in 124 of 135, missed measured ordered moments by 0.4 μB on average, and gave an order to 9 of 22 that really have none. Its competing phases and elements may have used any of our builds. Put on one zero, their energies agreed within 0.13 meV per atom in nine of ten, but about one magnetic run in fifty ended in another state."}, "notes": ["The values leave out spin–orbit coupling."], "caution": "Some of these results are doubtful; see the notes after them.", "values": {"magnetic_order": "none", "kind_of_order_is_decided_in_this_method": true, "net_moment_μB_per_formula_unit": 0.0}, "structure": {"cell": {"a": 7.26, "c": 5.997}, "sites": [["Tl", "2d", "1/3", "2/3", 0.3616], ["Ni", "1a", 0, 0, 0], ["Pd", "3e", 0.5, 0, 0], ["Se", "6i", 0.1626, 0.8374, 0.7882]], "relaxed_in": "r²SCAN", "starting_structure": "a calculated one from the Open Quantum Materials Database"}, "ground_state": {"method": "r²SCAN", "program": "dft", "energy_above_hull_meV_per_atom": 0}, "notes_on_the_results": {"notes": ["No lower state came from starting with parallel or opposed spins.", "Without spin–orbit coupling, a narrow gap in r²SCAN of a compound of Sb, Te, Hg or Tl can be too wide as well as too narrow."]}}